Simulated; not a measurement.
{"formula": "Sr2Pd2Pb", "space_group": "C2/c", "property": "electric field gradients and quadrupole couplings", "method": {"name": "r²SCAN", "program": "our DFT code", "known_error": "In our tests on 74 crystals, 83 quadrupole couplings of various elements lay typically 10% from the measured ones, and within 25% four times in five, though small ones can be far off."}, "notes": ["The gradients are for atoms at rest. Vzz is the tensor's principal value of largest size. A coupling is the size of eQVzz/h, for the isotope's tabulated quadrupole moment Q (Stone, IAEA, INDC(NDS)-0833, 2021).", "Spin–orbit coupling is left out, which can move the gradients at and beside Pb. In our tests it moved some heavy elements' by next to nothing, and Bi's in Bi₂Se₃ by over half.", "The gradient at Pd is what is left of large parts that cancel. In our repeats of gradients over 0.3 × 10²¹ V/m² that passed our other checks, our DFT code's and VASP's sizes differed by over a quarter at 3 of 36 sites of Pd and 12 of 55 of Pt.", "We haven't compared a gradient at Pb with measurement, so the known error doesn't cover it."], "caution": "Some of these results are doubtful; see the notes after them.", "structure": {"cell": {"a": 10.544, "b": 5.991, "c": 8.557, "beta": 103.82}, "sites": [["Sr", "8f", 0.1481, 0.1484, 0.1476], ["Pd", "8f", 0.1365, 0.3628, 0.4953], ["Pb", "4e", 0, 0.6445, 0.25]], "relaxed_in": "r²SCAN", "starting_structure": "a calculated one from the Open Quantum Materials Database"}, "values": {"sites": {"Sr": {"Vzz_1e21_V_per_m2": 4.87, "asymmetry": 0.91, "isotope": "87Sr", "quadrupole_coupling_size_MHz": 35.9, "highest_NQR_line_MHz": 5.56}, "Pd": {"Vzz_1e21_V_per_m2": 10.6, "asymmetry": 0.38, "Vzz_axis": "at 90° to its shortest bond (to Pd)", "isotope": "105Pd", "quadrupole_coupling_size_MHz": 170, "highest_NQR_line_MHz": 49.5}, "Pb": {"Vzz_1e21_V_per_m2": 7.3, "asymmetry": 0.61}}}, "ground_state": {"method": "r²SCAN", "program": "our DFT code", "energy_above_hull_meV_per_atom": 18, "magnetic_order": "none"}, "notes_on_the_results": {"notes": ["By Löwdin's projections, Pd's d orbitals hold 9.42 electrons, and dxy + dx²−y² − (dxz + dyz)/2 − dz² is −0.08, with z along the axis of Vzz. These counts move charge from anions to cations, so they compare only between sites with like neighbours, and to about 0.03 electron. A positive imbalance makes Vzz more positive, but uneven p orbitals, which aren't counted, often outweigh it.", "At Sr and Pb, a coarser mesh of k-points may change the gradient by up to a quarter, or by 0.04 × 10²¹ V/m² where it is small.", "Where the asymmetry is near 1, Vzz's sign and axis say little."]}, "run_times": {"this_property": ["Our DFT code, r²SCAN single point with electric field gradients, 2 runs (10 atoms): 31 s (726 k-points) and 50 s (1,568 k-points) on 16 vCPUs (Intel Xeon).", "Our DFT code, r²SCAN single point (10 atoms, 405 k-points): 22 s on 16 vCPUs (Intel Xeon).", "Together these used 27 vCPU-minutes."]}}